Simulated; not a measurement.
{"formula": "CaLaCuAg", "space_group": "F-43m", "property": "plasma frequency and Fermi velocity", "method": {"name": "r²SCAN", "program": "The DFT code and BoltzTraP2 26.3.1", "known_error": "In our tests on 28 metals, its plasma frequencies missed the measured ones by 13% in the median and were mostly too high, most of all in the magnets Fe and FeSn, at 1.7 and 2.6 times the measured."}, "notes": ["BoltzTraP2 interpolated the bands from 195 irreducible k-points. The sums over the Fermi surface are at 300 K, without spin–orbit coupling. The plasma frequency is Drude's, unscreened. All electrons are taken to have one mean free path λ, which isn't calculated. Correlations that make electrons heavier are left out."], "structure": {"cell": {"a": 7.346}, "sites": [["Ca", "4a", 0, 0, 0], ["La", "4b", 0.5, 0.5, 0.5], ["Cu", "4c", 0.25, 0.25, 0.25], ["Ag", "4d", 0.75, 0.75, 0.75]], "relaxed_in": "r²SCAN", "starting_structure": "a calculated one from the Alexandria database"}, "values": {"plasma_frequency_eV": 4.4, "rms_fermi_velocity_1e5_m_per_s": 4.94, "resistivity_times_mean_free_path_1e-16_ohm_m2": 13.2}, "ground_state": {"method": "r²SCAN", "program": "dft", "energy_above_hull_meV_per_atom": 52, "magnetic_order": "none"}, "notes_on_the_results": {"notes": ["On their own k-mesh, these sums have 0.75 states per eV and atom at the Fermi level."]}, "run_times": {"this_property": ["r²SCAN single point with band energies, 5 runs (4 atoms, 432 k-points): from 14 s (bands at 35 k-points) to 56 s (bands at 320 k-points) on 4 vCPUs (Intel Xeon), summing to 2.7 min.", "BoltzTraP2, band interpolation and Boltzmann transport, 3 runs (4 atoms, 3 bands): from 6 s (195 irreducible k-points) to 8 s (84 irreducible k-points) on 4 vCPUs (Intel Xeon), summing to 21 s.", "Together these used 12 vCPU-minutes."]}}